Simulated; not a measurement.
{"formula": "YCd4O(BO3)3", "space_group": "Cm", "property": "band gap", "method": {"name": "HSE06, without phonons or spin–orbit coupling, but for the values that name the coupling", "program": "dft", "known_error": "In our tests on 31 oxides and halides of Zn, Cd, Ga, In, Ge, Sn or Sb, HSE06's gap was nearly always narrower than the measured one, by 0.55 eV on average."}, "notes": ["Coordinates of k are in the reciprocal axes of the conventional cell."], "values": {"band_gap_eV": 3.75, "gap_type": "indirect", "valence_top_at": "zone-boundary point k = (0, 1, 0)", "conduction_bottom_at": "Γ", "least_direct_gap_eV": 3.9, "least_direct_gap_at": "Γ", "band_gap_with_spin_orbit_eV": 3.75}, "structure": {"cell": {"a": 7.924, "b": 15.726, "c": 3.491, "beta": 99.99}, "sites": [["Y", "2a", 0.0006, 0, -0.0041], ["Cd", "4b", 0.1401, 0.3882, 0.3351], ["Cd", "4b", 0.2615, 0.184, 0.6337], ["B", "2a", 0.3693, 0, 0.7062], ["B", "4b", 0.4513, 0.3039, 0.0868], ["O", "2a", 0.195, 0, 0.5832], ["O", "2a", 0.8236, 0, 0.4231], ["O", "4b", 0.0879, 0.1417, 0.0681], ["O", "4b", 0.2901, 0.324, 0.8919], ["O", "4b", 0.4556, 0.0763, 0.7671], ["O", "4b", 0.476, 0.2323, 0.3129]], "relaxed_in": "r²SCAN", "starting_structure": "a measured one from the Crystallography Open Database"}, "ground_state": {"method": "r²SCAN", "program": "dft", "energy_above_hull_meV_per_atom": 5, "band_gap_eV": 2.66, "magnetic_order": "none"}, "notes_on_the_results": {"notes": ["Spin–orbit coupling doesn't change the gap in r²SCAN on this structure, and so is taken not to change HSE06's."]}, "run_times": {"this_property": ["HSE06 single point with band energies (18 atoms, 48 k-points, bands at 3 k-points): 43 s on 16 vCPUs (Intel Xeon).", "r²SCAN+SOC single point with band energies (18 atoms, 48 k-points, with a search for the band edges over many further k-points): 65 s on 16 vCPUs (Intel Xeon).", "Together these used 29 vCPU-minutes.", "Of these, the runs added for a study of the band edges with spin–orbit coupling (methods run: r²SCAN+SOC) used 17 vCPU-minutes.", "A calculation may also rest on runs that weren't added for it."]}}